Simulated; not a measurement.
{"formula": "SrMnO3", "space_group": "Pm-3m", "property": "orbital make-up of the electronic states", "method": {"name": "r²SCAN+U (U = 1.7 eV on Mn), with Löwdin's projections of the states", "program": "our DFT code", "known_error": "In our tests on eleven compounds of Cr to Ni, VASP's U, which acts on other orbitals than our DFT code's, gave the d states 1 to 9 points more of the valence edge, in one made the lowest empty state another band's, and moved the d states' centre up by up to 0.4 eV and the anion's p down by up to 0.6 in the five where those were compared, while another choice of orbitals often changes a share by 10 to 60% of itself."}, "notes": ["Our DFT code projects the states on free atoms' orbitals, made orthogonal by Löwdin's method, and our own script averages over energy, so counts and shares are approximate.", "A shell's centre is the mean energy of the middle 80% of its filled states, over all its element's atoms, and its marks are the means around their 10% and 90% points. Its count includes its share of the bonds, so a formally empty shell has one too.", "What a shell has below the lowest energy that is counted, as in the 2s bands of N, O and F, is left out, so its count can be short.", "Energies are from the valence-band top, and states are counted down to −12 eV. A shell may have gaps between its marks, so its centre is a mean and needn't be a level. Weight in a distant band can pull a mark far out, and the centre too.", "The U lowers the filled states of the shell that it acts on and raises the empty ones, so these figures depend on its size.", "The shares of the highest filled and the lowest empty state are means over any states that are degenerate with them. Those within 0.3 eV can differ, since a flatter band nearby can outweigh that state.", "The rest of the states lies in shells that aren't named, such as most elements' outer s, or in no orbital, as between the atoms. Most metals' empty p shells aren't projected on, so their neighbours' counts and shares take in part of that weight.", "The empty d shell of Sr is projected on for the shares, and not for the counts.", "The d shell of Sr is wide enough to take in part of the neighbours' states, so its weight in the filled states can be too high.", "The remaining notes are on the crystal's structure and ground state.", "In our tests on oxides, the gap in r²SCAN with a U missed measured ones by 0.5 eV on average, and was about as often too wide as too narrow.", "r²SCAN+U can choose the wrong magnetic order, or give one to a crystal that really has none."], "structure": {"cell": {"a": 3.798}, "sites": [["Sr", "1a", 0, 0, 0], ["Mn", "1b", 0.5, 0.5, 0.5], ["O", "3c", 0, 0.5, 0.5]], "relaxed_in": "r²SCAN+U (U = 1.7 eV on Mn)", "starting_structure": "a calculated one from the Open Quantum Materials Database"}, "values": {"filled_shells": {"Mn 3d": {"electrons_per_atom": 4.8, "centre_eV": -4.38, "lower_mark_eV": -5.6, "upper_mark_eV": -1.3}, "O 2p": {"electrons_per_atom": 5.1, "centre_eV": -2.49, "lower_mark_eV": -5.4, "upper_mark_eV": -0.5}}, "shares_within_0.3_eV_of_the_valence_band_top_percent": {"O 2p": 98, "Sr 4d": 1, "the rest": 1}, "shares_within_0.3_eV_of_the_conduction_band_bottom_percent": {"Mn 3d": 79, "O 2p": 11, "the rest": 9}, "shares_of_the_highest_filled_state_percent": {"O 2p": 99, "the rest": 1}, "shares_of_the_lowest_empty_state_percent": {"Mn 3d": 86, "O 2p": 5, "Sr 4d": 1, "the rest": 8}}, "ground_state": {"method": "r²SCAN+U", "program": "our DFT code", "energy_above_hull_meV_per_atom": 40, "magnetic_order": "antiferromagnetic"}, "notes_on_the_results": {"notes": ["The remaining notes are on the crystal's structure and ground state.", "The crystal's relaxation began in space group R-3c with 10 atoms in the primitive cell, and ended within 0.03 Å of the higher symmetry of space group Pm-3m.", "The crystal lies 40 meV per atom above another structure of this formula, one from the Materials Project in space group C222_1."]}, "run_times": {"this_property": ["Our DFT code, r²SCAN+U single point with density of states, 2 runs (10 atoms, 7×7×7 k-mesh, 13×13×13 k-mesh for the density of states, spin-polarised): 19 to 56 s each on 16 vCPUs.", "Of these, the runs added for the analysis of the shells (methods run: r²SCAN+U) used 5.1 vCPU-minutes.", "Of these, the runs added for the analysis of the band edges (methods run: r²SCAN+U) used 15 vCPU-minutes.", "A calculation may also rest on runs that weren't added for it."]}}